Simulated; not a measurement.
{"formula": "Rh4Si5", "space_group": "P2_1/m", "property": "orbital make-up of the electronic states", "method": {"name": "r²SCAN, with Löwdin's projections of the states", "program": "our DFT code", "known_error": "In our tests on 61 crystals, our DFT code and VASP agreed within 0.05 eV on a centre and 1 point on a share nine times in ten, but another choice of orbitals often changes a share by 10 to 60% of itself, and typically moves a centre by 0.1 eV, or by 0.3 for an early metal's d and 0.7 for a metal's p."}, "notes": ["Our DFT code projects the states on free atoms' orbitals, made orthogonal by Löwdin's method, and our own script averages over energy, so counts and shares are approximate.", "A shell's centre is the mean energy of the middle 80% of its filled states, over all its element's atoms, and its marks are the means around their 10% and 90% points. Its count includes its share of the bonds, so a formally empty shell has one too.", "Energies are from the Fermi level, and states are counted down to −12 eV, or −17 for Si 3p. A shell may have gaps between its marks, so its centre is a mean and needn't be a level. Weight in a distant band can pull a mark far out, and the centre too.", "Densities of states are of both spins, and are converged to about 5%, except beside narrow peaks and in dips. Those at the Fermi level are averaged over about 0.1 eV, so beside a steep edge they take in its tail.", "The rest of the states lies in shells that aren't named, such as most elements' outer s, or in no orbital, as between the atoms. Most metals' empty p shells aren't projected on, so their neighbours' counts and shares take in part of that weight."], "structure": {"cell": {"a": 5.941, "b": 3.528, "c": 12.334, "beta": 100.03}, "sites": [["Rh", "2e", 0.1065, 0.25, 0.2735], ["Rh", "2e", 0.209, 0.25, 0.0503], ["Rh", "2e", 0.2878, 0.25, 0.7302], ["Rh", "2e", 0.3001, 0.25, 0.5002], ["Si", "2e", 0.0236, 0.25, 0.8601], ["Si", "2e", 0.4653, 0.25, 0.2237], ["Si", "2e", 0.4877, 0.25, 0.9227], ["Si", "2e", 0.6382, 0.25, 0.6356], ["Si", "2e", 0.8943, 0.25, 0.4235]], "relaxed_in": "r²SCAN", "starting_structure": "a calculated one from the Materials Project"}, "values": {"filled_shells": {"Rh 4d": {"electrons_per_atom": 8.4, "centre_eV": -3.57, "lower_mark_eV": -6.2, "upper_mark_eV": -1.5}, "Si 3p": {"electrons_per_atom": 2.6, "centre_eV": -4.53, "lower_mark_eV": -8.8, "upper_mark_eV": -1.2}}, "states_at_the_fermi_level_per_eV_per_atom": 0.13, "mean_states_per_eV_per_atom_in_ranges_from_the_fermi_level": {"−1.5 to 0 eV": 0.41, "−0.3 to 0 eV": 0.14, "0 to 0.3 eV": 0.13, "0 to 1.5 eV": 0.25}, "shares_at_the_fermi_level_percent": {"Rh 4d": 45, "Si 3p": 41, "the rest": 14}, "states_at_the_fermi_level_per_eV_per_atom_of_its_element": {"Rh 4d": 0.13, "Si 3p": 0.097}}, "ground_state": {"method": "r²SCAN", "program": "our DFT code", "energy_above_hull_meV_per_atom": 0, "magnetic_order": "none"}, "notes_on_the_results": {"notes": ["Within 1.5 eV of the Fermi level the density of states, per eV and atom and averaged over about 0.1 eV, is highest (0.60) at −0.85 eV. Within 1.5 eV of the Fermi level it is lowest (0.13) at +0.20 eV."]}, "run_times": {"this_property": ["Our DFT code, r²SCAN single point with density of states (18 atoms, 180 k-points, 1,254-point k-mesh for the density of states): 59 s on 16 vCPUs (AMD EPYC)."]}}